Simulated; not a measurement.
{"formula": "KCaRuCl6", "space_group": "P-31c", "property": "band gap", "method": {"name": "HSE06, without phonons or spin–orbit coupling", "program": "dft", "known_error": "In our one test on a magnet of a 4d or 5d metal HSE06's gap was about 2 eV wider than the measured one, and in 44 magnetic insulators of 3d metals it missed by 0.7 eV on average."}, "notes": ["Whether the gap is direct is judged in the zone of the magnetic cell, which is twice as large as the crystal's primitive cell and folds its bands.", "An atomic sphere holds only a third to three quarters of a 4d or 5d ion's spin.", "The remaining notes are on the crystal's structure and ground state.", "r²SCAN+rVV10 can choose the wrong magnetic order, or give one to a crystal that really has none."], "caution": "The crystal's structure or ground state is in some doubt; see the notes after the results.", "values": {"band_gap_eV": 2.2, "gap_type": "direct", "least_direct_gap_eV": 2.2, "sizes_of_the_largest_moments_within_atomic_spheres_μB": {"Ru": 0.77}}, "structure": {"cell": {"a": 6.677, "c": 12.98}, "sites": [["K", "2b", 0, 0, 0], ["Ca", "2c", "1/3", "2/3", 0.25], ["Ru", "2d", "2/3", "1/3", 0.25], ["Cl", "12i", 0.0393, 0.3813, 0.6434]], "relaxed_in": "r²SCAN+rVV10", "starting_structure": "a calculated one from the Alexandria database"}, "ground_state": {"method": "r²SCAN+rVV10", "program": "dft", "energy_above_hull_meV_per_atom": 50, "band_gap_eV": 0.67, "magnetic_order": "antiferromagnetic", "kind_of_order_is_decided_in_this_method": false}, "notes_on_the_results": {"notes": ["The remaining notes are on the crystal's structure and ground state.", "The magnetic order is undecided, since the lowest states are too close to rank with confidence.", "The gap depends on the order: in r²SCAN+rVV10 and on the same k-points, another state, with a net moment of 1.0 μB per formula unit, has a gap that is 0.14 eV narrower.", "The ground state leaves out spin–orbit coupling, which is strong on Ru, and can change or remove the moments, and with them the order and any gap."]}, "run_times": {"this_property": ["HSE06 single point with band energies (36 atoms, 6 k-points, bands at 6 k-points, spin-polarised): 2.4 min on 32 vCPUs (Intel Xeon)."]}}